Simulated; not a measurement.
{"formula": "HfZr2Ni3PdAs4", "space_group": "Pm", "property": "orbital make-up of the electronic states", "method": {"name": "r²SCAN, with Löwdin's projections of the states", "program": "our DFT code", "known_error": "In our tests on 61 crystals, our DFT code and VASP agreed within 0.05 eV on a centre and 1 point on a share nine times in ten, but another choice of orbitals often changes a share by 10 to 60% of itself, and typically moves a centre by 0.1 eV, or by 0.3 for an early metal's d and 0.7 for a metal's p."}, "notes": ["Our DFT code projects the states on free atoms' orbitals, made orthogonal by Löwdin's method, and our own script averages over energy, so counts and shares are approximate.", "A shell's centre is the mean energy of the middle 80% of its filled states, over all its element's atoms, and its marks are the means around their 10% and 90% points. Its count includes its share of the bonds, so a formally empty shell has one too.", "Energies are from the Fermi level, and states are counted down to −12 eV, or −17 for Hf 5d, Zr 4d, As 4s and As 4p. A shell may have gaps between its marks, so its centre is a mean and needn't be a level. Weight in a distant band can pull a mark far out, and the centre too.", "Densities of states are of both spins, and are converged to about 5%, except beside narrow peaks and in dips. Those at the Fermi level are averaged over about 0.1 eV, so beside a steep edge they take in its tail.", "The rest of the states lies in shells that aren't named, such as most elements' outer s, or in no orbital, as between the atoms. Most metals' empty p shells aren't projected on, so their neighbours' counts and shares take in part of that weight.", "These states are calculated without spin–orbit coupling, which would split Hf 5d."], "values": {"filled_shells": {"Hf 5d": {"electrons_per_atom": 3.1, "centre_eV": -3.28, "lower_mark_eV": null, "upper_mark_eV": -0.8}, "Zr 4d": {"electrons_per_atom": 3.1, "centre_eV": -3.08, "lower_mark_eV": -7.9, "upper_mark_eV": -0.8}, "Ni 3d": {"electrons_per_atom": 8.9, "centre_eV": -2.27, "lower_mark_eV": -4.1, "upper_mark_eV": -1.0}, "Pd 4d": {"electrons_per_atom": 9.1, "centre_eV": -4.02, "lower_mark_eV": -5.7, "upper_mark_eV": -2.0}, "As 4s": {"electrons_per_atom": 1.5, "centre_eV": -12.24, "lower_mark_eV": -13.1, "upper_mark_eV": -8.2}, "As 4p": {"electrons_per_atom": 3.8, "centre_eV": -4.39, "lower_mark_eV": -6.5, "upper_mark_eV": -1.4}}, "states_at_the_fermi_level_per_eV_per_atom": 0.15, "mean_states_per_eV_per_atom_in_ranges_from_the_fermi_level": {"−1.5 to 0 eV": 0.61, "−0.3 to 0 eV": 0.16, "0 to 0.3 eV": 0.44, "0 to 1.5 eV": 0.5}, "shares_at_the_fermi_level_percent": {"Ni 3d": 31, "Zr 4d": 29, "As 4p": 16, "Hf 5d": 14, "Pd 4d": 4, "As 4s": 1, "the rest": 5}, "states_at_the_fermi_level_per_eV_per_atom_of_its_element": {"Hf 5d": 0.23, "Zr 4d": 0.24, "Ni 3d": 0.17, "Pd 4d": 0.062, "As 4s": 0.005, "As 4p": 0.064}}, "structure": {"cell": {"a": 6.493, "b": 3.846, "c": 7.269, "beta": 91.23}, "sites": [["Hf", "1a", 0, 0, 0], ["Zr", "1a", 0.4911, 0, 0.8564], ["Zr", "1b", 0.9419, 0.5, 0.3797], ["Ni", "1a", 0.0818, 0, 0.6333], ["Ni", "1a", 0.6177, 0, 0.2394], ["Ni", "1b", 0.8328, 0.5, 0.7472], ["Pd", "1b", 0.3198, 0.5, 0.1289], ["As", "1a", 0.2367, 0, 0.3338], ["As", "1a", 0.7075, 0, 0.5582], ["As", "1b", 0.2063, 0.5, 0.781], ["As", "1b", 0.7118, 0.5, 0.0594]], "relaxed_in": "r²SCAN", "starting_structure": "a calculated one from the Open Quantum Materials Database"}, "ground_state": {"method": "r²SCAN", "program": "our DFT code", "energy_above_hull_meV_per_atom": 38, "magnetic_order": "none"}, "notes_on_the_results": {"notes": ["Part of Hf 5d lies far down, among the s bands, which pull its lower mark down to −8.5 eV, so that isn't given as a value.", "Within 1.5 eV of the Fermi level the density of states, per eV and atom and averaged over about 0.1 eV, is highest (1.04) at −0.75 eV. Within 1.5 eV of the Fermi level it is lowest (0.14) at −0.05 eV."]}, "run_times": {"this_property": ["Our DFT code, r²SCAN single point with density of states (11 atoms, 270 k-points, 1,530-point k-mesh for the density of states): 94 s on 16 vCPUs (AMD EPYC)."]}}